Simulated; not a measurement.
{"formula": "Sr6CeO8", "space_group": "Fm-3m", "property": "refractive index and optical absorption", "method": {"name": "r²SCAN by independent particles, moved to HSE06's gap, without excitons, local fields, phonons or spin–orbit coupling", "program": "dft", "known_error": "In our tests on 54 crystals with direct gaps over 1.2 eV, it missed the refractive index measured below the gap by 3% on average, while Abbe numbers were about a quarter too high, and absorption near the edge was often only half the measured."}, "notes": ["r²SCAN misplaces the f levels of Ce, so the transitions from or to them are unreliable.", "The onsets share the error of HSE06's gap. In our three tests on gaps that end in an empty f level, HSE06 without spin–orbit coupling lay 0 to 1.1 eV above the measured optical gap.", "Coordinates of k are in the reciprocal axes of the conventional cell.", "The remaining notes are on the crystal's structure and ground state.", "The gap in r²SCAN is typically 20 to 30% too narrow, by our tests."], "caution": "Some of these results are doubtful; see the notes after them.", "structure": {"cell": {"a": 10.28}, "sites": [["Sr", "24d", 0, 0.25, 0.25], ["Ce", "4a", 0, 0, 0], ["O", "8c", 0.25, 0.25, 0.25], ["O", "24e", 0.22, 0, 0]], "relaxed_in": "r²SCAN", "starting_structure": "a calculated one from the Alexandria database"}, "values": {"refractive_index_at_long_wavelengths": 1.79, "electronic_permittivity": 3.21, "refractive_index_at_589_nm": 1.82, "abbe_number": 39, "onset_of_direct_absorption_at_1_per_μm_eV": 4.98, "onset_above_band_gap_eV": 0.38, "onset_of_direct_absorption_at_10_per_μm_eV": 5.31, "direct_absorption_at_589_nm_per_μm": 0, "efficiency_of_an_ideal_solar_cell_0.5_μm_thick_by_direct_absorption_percent": 0.0}, "ground_state": {"method": "r²SCAN", "program": "dft", "energy_above_hull_meV_per_atom": 37, "magnetic_order": "none"}, "notes_on_the_results": {"notes": ["Every transition is moved up by 1.73 eV, which makes the least direct gap 4.65 eV, as in HSE06. The band gap in HSE06 is 4.60 eV, and without phonons nothing is absorbed between the two.", "The transition across r²SCAN's least direct gap, at a point near k = (0.39, 0.39, 0.06), is forbidden or nearly so: its Kane energy 2|p|²/m is under 0.01 eV. The first transition at that point whose mean Kane energy is 1 eV or more lies 2.65 eV higher.", "Direct absorption that is under 1 per μm, but can still matter in a thick piece, begins at the least direct gap of 4.65 eV.", "Up to 12 eV, the mean ε₂, smoothed by 0.1 eV, has 6 peaks, of which the lowest in energy and the most prominent are 1.6 at 5.5 eV, 2.6 at 6.4 eV, 3.4 at 7.0 eV and 3.1 at 9.3 eV.", "Spin–orbit coupling, which is left out, narrows the least direct gap by 0.13 eV, and may move the onsets by as much."]}, "run_times": {"this_property": ["HSE06 single point with band energies (15 atoms, 4×4×4 k-mesh, bands at 2 k-points): 55 s on 16 vCPUs (AMD EPYC).", "r²SCAN single point with independent-particle optics (15 atoms, 4×4×4 k-mesh, 156 bands, k·p interpolation between the k-points): 54 s on 4 vCPUs (Intel Xeon).", "r²SCAN single point with independent-particle optics (15 atoms, 4×4×4 k-mesh, 1 k-point for the optics, 69 empty bands): 23 s on 4 vCPUs (Intel Xeon).", "Together these used 20 vCPU-minutes."]}}